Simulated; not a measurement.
{"formula": "Sc6ZnP2S3", "space_group": "C2/m", "property": "Bader charges", "method": {"name": "r²SCAN, with Bader's analysis of the density", "program": "our DFT code", "known_error": "In our tests on over 100 crystals, our DFT code's and VASP's mean charges of an element differed by 0.01 e in the median, and by about 0.3 e at most, in perchlorates, where our DFT code's match a calculation with all the electrons."}, "notes": ["Sites are numbered by element in the order of the structure's list, and are given only where an element's atoms differ by 0.05 e or more.", "A Bader charge is not an oxidation state: in a salt it's usually smaller, and in an alloy it also counts how the atoms share the space.", "Our own script averages the atoms' charges, and gives any maximum of the density on a bond between two like atoms of a non-metal or metalloid to those atoms.", "Electrons between the atoms, as in an electride, count as an atom's unless the density has a maximum there."], "values": {"mean_charges_e": {"Sc": 1.63, "Zn": -1.49, "P": -1.87, "S": -1.52}, "charges_of_unlike_sites_e": {"Sc1": 1.64, "Sc2": 1.68, "Sc3": 1.58}, "mean_basin_volumes_Å3": {"Sc": 10.9, "Zn": 26.4, "P": 27.0, "S": 25.2}}, "structure": {"cell": {"a": 16.396, "b": 3.697, "c": 7.566, "beta": 104.71}, "sites": [["Sc", "4i", 0.1684, 0, 0.0866], ["Sc", "4i", 0.1708, 0, 0.5753], ["Sc", "4i", 0.499, 0, 0.2599], ["Zn", "2a", 0, 0, 0], ["P", "4i", 0.3351, 0, 0.6698], ["S", "2c", 0, 0, 0.5], ["S", "4i", 0.3315, 0, 0.17]], "relaxed_in": "r²SCAN", "starting_structure": "a calculated one from the Alexandria database"}, "ground_state": {"method": "r²SCAN", "program": "our DFT code", "energy_above_hull_meV_per_atom": 64, "magnetic_order": "none"}, "run_times": {"this_property": ["Our DFT code, r²SCAN single point with Bader charges (12 atoms, 450 k-points): 9 s on 16 vCPUs (AMD EPYC)."]}}